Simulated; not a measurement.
{"formula": "Na2CrH2F8", "space_group": "C2/m", "property": "orbital make-up of the electronic states", "method": {"name": "r²SCAN+U (U = 1 eV on Cr), with Löwdin's projections of the states", "program": "our DFT code", "known_error": "In our tests on eleven compounds of Cr to Ni, VASP's U, which acts on other orbitals than our DFT code's, gave the d states 1 to 9 points more of the valence edge, in one made the lowest empty state another band's, and moved the d states' centre up by up to 0.4 eV and the anion's p down by up to 0.6 in the five where those were compared, while another choice of orbitals often changes a share by 10 to 60% of itself."}, "notes": ["Our DFT code projects the states on free atoms' orbitals, made orthogonal by Löwdin's method, and our own script averages over energy, so counts and shares are approximate.", "A shell's centre is the mean energy of the middle 80% of its filled states, over all its element's atoms, and its marks are the means around their 10% and 90% points. Its count includes its share of the bonds, so a formally empty shell has one too.", "What a shell has below the lowest energy that is counted, as in the 2s bands of N, O and F, is left out, so its count can be short.", "Energies are from the valence-band top, and states are counted down to −12 eV. A shell may have gaps between its marks, so its centre is a mean and needn't be a level. Weight in a distant band can pull a mark far out, and the centre too.", "The U lowers the filled states of the shell that it acts on and raises the empty ones, so these figures depend on its size.", "The shares of the highest filled and the lowest empty state are means over any states that are degenerate with them. Those within 0.3 eV can differ, since a flatter band nearby can outweigh that state.", "The rest of the states lies in shells that aren't named, such as most elements' outer s, or in no orbital, as between the atoms. Most metals' empty p shells aren't projected on, so their neighbours' counts and shares take in part of that weight.", "The remaining notes are on the crystal's structure and ground state.", "In our tests on five chlorides and bromides, the gap in r²SCAN with a U was up to 1.5 eV too narrow. We have tested no fluoride, whose gap may be several eV too narrow.", "r²SCAN+U can choose the wrong magnetic order, or give one to a crystal that really has none."], "caution": "The crystal's structure or ground state is in some doubt; see the notes after the results.", "structure": {"cell": {"a": 7.347, "b": 7.891, "c": 5.361, "beta": 115.1}, "sites": [["Na", "4g", 0, 0.2622, 0], ["Cr", "2c", 0, 0, 0.5], ["H", "4i", 0.3446, 0, 0.2768], ["F", "4i", 0.142, 0, 0.2784], ["F", "4i", 0.4577, 0, 0.2298], ["F", "8j", 0.1606, 0.1618, 0.7236]], "relaxed_in": "r²SCAN+U (U = 1 eV on Cr)", "starting_structure": "a calculated one from the Materials Project"}, "values": {"filled_shells": {"Cr 3d": {"electrons_per_atom": 3.7, "centre_eV": -3.17, "lower_mark_eV": -4.9, "upper_mark_eV": -0.1}, "H 1s": {"electrons_per_atom": 0.3, "centre_eV": -6.53, "lower_mark_eV": -6.7, "upper_mark_eV": -5.9}, "F 2p": {"electrons_per_atom": 5.6, "centre_eV": -2.9, "lower_mark_eV": -5.2, "upper_mark_eV": -1.7}}, "shares_within_0.3_eV_of_the_valence_band_top_percent": {"Cr 3d": 55, "F 2p": 40, "the rest": 4}, "shares_within_0.3_eV_of_the_conduction_band_bottom_percent": {"Cr 3d": 68, "F 2p": 28, "the rest": 4}, "shares_of_the_highest_filled_state_percent": {"Cr 3d": 54, "F 2p": 43, "the rest": 3}, "shares_of_the_lowest_empty_state_percent": {"Cr 3d": 68, "F 2p": 26, "H 1s": 1, "the rest": 5}, "other_spins_edge_below_the_valence_band_top_eV": 1.48, "other_spins_edge_above_the_conduction_band_bottom_eV": 1.47, "top_and_bottom_have_opposite_spins": false}, "ground_state": {"method": "r²SCAN+U", "program": "our DFT code", "energy_above_hull_meV_per_atom": 0, "magnetic_order": "ferromagnetic", "kind_of_order_is_decided_in_this_method": false}, "notes_on_the_results": {"notes": ["The remaining notes are on the crystal's structure and ground state.", "The magnetic order is undecided, since the lowest states are too close to rank with confidence.", "The gap depends on the order: in r²SCAN+U and on the same k-points, another state, with opposed spins and no net moment, has a gap that is 0.07 eV wider.", "The electrons with a U may settle in several states, and this is the lowest that a search found in this cell."]}, "run_times": {"this_property": ["Our DFT code, r²SCAN+U single point with density of states (13 atoms, 5×5×5 k-mesh, 1,452-point k-mesh for the density of states, spin-polarised): 33 s on 16 vCPUs (AMD EPYC)."]}}